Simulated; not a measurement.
{"fragment": "SiH3CH3", "formula": "SiCH6", "covered_by": "Ni*, 9 in the cell, or 7.8 a nm²", "face": "NiSi(111)", "about": "Part of a network of reactions for the thermal atomic layer deposition of NiSi on itself. The slab was cut from the crystal at rev-vdW-DF2's lattice (a = 5.156, b = 3.364, c = 5.600 Å), and is 8.2 Å thick, with its lowest 57% of atoms held and Ni and Si outermost. In rev-vdW-DF2 it had the lowest surface energy, by only 1 to 3%, of 39 endings of 9 low-index faces that aren't polar, each in its smallest cell, at chemical potentials midway between those of the film's equilibria with its two neighbouring solids. In rev-vdW-DF2's tests of this slab with Cl, CO and an adatom, a finer k-mesh than the energies' moved an energy of adsorption by up to 0.01 eV (0.8%), a wider cell (where the site was the same) by 0.009 eV (0.7%), and more held layers by 0.03 eV (2.3%), where the percentages are of those energies' mean size.", "method": "Plane-wave PAW DFT in our DFT code. rev-vdW-DF2 made the structures and vibrations, from starts that learned potentials proposed, and r²SCAN+rVV10, optB88-vdW and RPBE are single points on those structures. optB88-vdW is close kin to rev-vdW-DF2, so their agreement shows little. RPBE has no dispersion, so it binds large fragments too weakly, to the slab and to each other. A star marks what is adsorbed. Energies are electronic, with no zero-point energy unless they say so. PET-MAD ran with D3 dispersion. The slab is Ni42Si48, with its lowest 51 atoms held, in a cell of 1.16 nm² by 27.5 Å, with a dipole correction. Its k-mesh is 2×2 shifted for structures and 3×3 shifted for energies, which are extrapolated from a Gaussian smearing of 0.2 eV. Each energy had a search for lower electronic states. rev-vdW-DF2's also tested for a magnet, and the other methods have spin only where it found one. But r²SCAN+rVV10, which favours magnets, was tried with spin on this layer in any case. In a bond or a structure the slab's atoms are marked (s) and the layer's (l), and z is from the slab's highest atom under the layer alone. Atoms count as bonded within 1.22 times the sum of their covalent radii plus 0.1 Å, and hollows of different stacking aren't told apart. The layer serves as the surface. Its atoms stay near their places in the lowest arrangement found in which all touch the slab, and none of the slab's moves by over about 1.8 Å. Each energy is taken against that layer alone. Whatever the equation names is added to the whole layer. Whether such a layer would form, or last at a process's temperature, isn't tested here.", "the_layer_alone_in_rev-vdW-DF2": {"copies_by_their_bonds": {"Ni to 1 Ni and 3 Si": 6, "Ni to 2 Ni and 3 Si": 3}, "contacts_of_bonding_length_between_copies": {"Ni–Ni": 9}}, "known_errors": ["Against 9 binding energies of H, O and small molecules on Ru, Rh and Ir, derived from measurements, the mean absolute error was 0.33 eV (29% of the mean size) in rev-vdW-DF2, 0.49 (43%) in r²SCAN+rVV10, 0.33 (29%) in optB88-vdW and 0.29 (25%) in RPBE. In rev-vdW-DF2, all of them were too strong. RPBE's error is mostly that of NH₃ and two alkanes, which it binds too weakly or not at all. In rev-vdW-DF2, 7 differences between them of over 0.2 eV (0.61 on average) were 25% off, and 100% had the right sign. So rev-vdW-DF2 missed our pass mark (0.2 eV and 25%, with differences under 50% off and 85% right in sign). Trends between faces are barely tested. No measured case had a halogen, a precursor or a large ligand, or was on Mo or a compound.", "That check is of clean faces. Among spectators only two values were checked, water's binding among O on Ru and CO's barrier to burning among O on Rh (with 0.44 of a layer, against the measured 0.5), and the mean absolute error was 0.18 eV (20% of the mean size) in rev-vdW-DF2, 0.33 (37%) in r²SCAN+rVV10, 0.18 (21%) in optB88-vdW and 0.27 (30%) in RPBE. These are too few for a pass.", "A lower arrangement may exist. A fragment that is no step's reactant has seldom had such a start.", "Of 161 random states and tops on covered faces, a search twice as long from another seed found one lower by over 0.1 eV for 29 (18%), by 1.12 eV at most, and only a higher one for 25. It found one for 1 of the 2 that had none.", "In 14 random cases with no spin in the narrower cells, VASP's r²SCAN+rVV10 gave the saddles' heights over their two ends within 0.008 eV of this program's on average (1.0% of their mean size), and 0.04 eV at worst."], "search": "The learned potential PET-MAD relaxed 40 starts. The starts brought the free molecule down onto the layer, so a lower form may lie behind a barrier. Another learned potential relaxed the lowest again, with more starts. DFT relaxed 4 of the proposed structures.", "outcome": "No minimum was found in which it and the layer both stay whole. In rev-vdW-DF2 the lowest of the starts that broke gave SiHCH3* + 2 H*.", "run_times": ["a search for a fragment's layers with the learned potential PET-MAD (117 atoms): 2,787 s on 16 vCPUs (AMD EPYC).", "anneals by molecular dynamics, and relaxations with a learned potential, and not DFT (99 atoms): 106 s on one shared H100.", "relaxations with a learned potential, and not DFT, 2 runs (99 to 107 atoms): 1 to 19 s each on one shared H100.", "rev-vdW-DF2 relaxation of a slab in our DFT code, 8 runs (99 to 107 atoms): 80 to 659 s each on 16 vCPUs (AMD EPYC, Intel Xeon).", "rev-vdW-DF2 single point on a slab in our DFT code, with a search for lower electronic states, 3 runs (99 atoms): 62 to 419 s each on 16 vCPUs (AMD EPYC, Intel Xeon).", "a search for a fragment's poses with the learned potential PET-MAD (107 atoms): 301 s on 16 vCPUs (AMD EPYC).", "r²SCAN+rVV10 single point on a slab in our DFT code, with a search for lower electronic states, 2 runs (99 atoms): 191 to 416 s each on 16 vCPUs (AMD EPYC).", "optB88-vdW single point on a slab in our DFT code, with a search for lower electronic states (99 atoms): 49 s on 16 vCPUs (AMD EPYC).", "RPBE single point on a slab in our DFT code, with a search for lower electronic states (99 atoms): 40 s on 16 vCPUs (AMD EPYC)."]}